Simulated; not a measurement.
{"formula": "Ta5Nb6Mo", "space_group": "Cmmm", "property": "electric field gradients and quadrupole couplings", "method": {"name": "r²SCAN", "program": "dft", "known_error": "In our tests on 74 crystals, 83 quadrupole couplings of various elements lay typically 10% from the measured ones, and within 25% four times in five, though small ones can be far off."}, "notes": ["The gradients are for atoms at rest. Vzz is the tensor's principal value of largest size. A coupling is the size of eQVzz/h, for the isotope's tabulated quadrupole moment Q (Stone, IAEA, INDC(NDS)-0833, 2021). A site's number counts its element's sites in the structure's order.", "Spin–orbit coupling is left out, which can move the gradients at and beside Ta. In our tests it moved some heavy elements' by next to nothing, and Bi's in Bi₂Se₃ by over half."], "caution": "Some of these results are doubtful; see the notes after them.", "values": {"sites": {"Ta1": {"Vzz_1e21_V_per_m2": null}, "Ta2": {"Vzz_1e21_V_per_m2": null}, "Ta3": {"Vzz_1e21_V_per_m2": null}, "Nb1": {"Vzz_1e21_V_per_m2": -1.51, "asymmetry": 0.71, "Vzz_axis": "along a", "isotope": "93Nb", "quadrupole_coupling_size_MHz": 11.7, "highest_NQR_line_MHz": 1.87}, "Nb2": {"Vzz_1e21_V_per_m2": 0.52, "asymmetry": 0.47, "Vzz_axis": "along a", "isotope": "93Nb", "quadrupole_coupling_size_MHz": 4.05, "highest_NQR_line_MHz": 0.662}, "Mo": {"Vzz_1e21_V_per_m2": 1.28, "asymmetry": 0.35, "isotope": "95Mo", "quadrupole_coupling_size_MHz": 0.684, "highest_NQR_line_MHz": 0.2}}}, "structure": {"cell": {"a": 4.653, "b": 13.927, "c": 6.597}, "sites": [["Ta", "2a", 0, 0, 0], ["Ta", "4i", 0, 0.3328, 0], ["Ta", "4j", 0, 0.3302, 0.5], ["Nb", "4l", 0, 0.5, 0.2562], ["Nb", "8n", 0, 0.1631, 0.2525], ["Mo", "2d", 0, 0, 0.5]], "relaxed_in": "r²SCAN", "starting_structure": "a calculated one from the Alexandria database"}, "ground_state": {"method": "r²SCAN", "program": "dft", "energy_above_hull_meV_per_atom": 29, "magnetic_order": "none"}, "notes_on_the_results": {"notes": ["In 10²¹ V/m², Vzz comes out as −1.51 (asymmetry 0.06) at Ta1, +1.13 (asymmetry 0.11) at Ta2 and −1.0 (asymmetry 0.24) at Ta3. That isn't given as a value, since it changes much with the k-points.", "At Nb1, a coarser mesh of k-points changes the gradient by 10%.", "At Nb2, a coarser mesh of k-points changes the gradient by 15%.", "By Löwdin's projections, Nb1's d orbitals hold 4.35 electrons, and dxy + dx²−y² − (dxz + dyz)/2 − dz² is +0.04, with z along the axis of Vzz; Nb2's d orbitals hold 4.41 electrons, and dxy + dx²−y² − (dxz + dyz)/2 − dz² is −0.02, with z along the axis of Vzz. These counts move charge from anions to cations, so they compare only between sites with like neighbours, and to about 0.03 electron. A positive imbalance makes Vzz more positive, but uneven p orbitals, which aren't counted, often outweigh it.", "At Mo, a coarser mesh of k-points may change the gradient by up to a quarter, or by 0.04 × 10²¹ V/m² where it is small."]}, "run_times": {"this_property": ["r²SCAN single point with electric field gradients, 2 runs (12 atoms): 10 s (432 k-points) and 19 s (900 k-points) on 16 vCPUs (AMD EPYC).", "r²SCAN single point (12 atoms, 432 k-points): 16 s on 16 vCPUs (AMD EPYC).", "Together these used 12 vCPU-minutes."]}}